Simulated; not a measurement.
{"formula": "Ag3NiF7", "space_group": "C2/m", "property": "quasiparticle band gap", "method": {"name": "G₀W₀ from r²SCAN+U, without phonons or spin–orbit coupling", "program": "VASP 6.6.1", "known_error": "We have no test of this start against measurement, and in our tests on 16 magnetic insulators of 3d metals, G₀W₀ from r²SCAN missed the measured gap, mostly an optical one, by 0.35 eV on average and by 1.1 at worst, and was usually too narrow, but in one more, which r²SCAN leaves nearly without a gap, it was 2.3 eV too narrow."}, "notes": ["The remaining notes are on the crystal's structure and ground state.", "r²SCAN+U can choose the wrong magnetic order, or give one to a crystal that really has none."], "caution": "The crystal's structure or ground state is in some doubt; see the notes after the results.", "structure": {"cell": {"a": 7.875, "b": 6.911, "c": 6.232, "beta": 119.62}, "sites": [["Ag", "2a", 0, 0, 0], ["Ag", "4h", 0, 0.3045, 0.5], ["Ni", "2b", 0, 0.5, 0], ["F", "2c", 0, 0, 0.5], ["F", "4i", 0.2868, 0, 0.0803], ["F", "8j", 0.1112, 0.2891, 0.2467]], "relaxed_in": "r²SCAN+U (U = 2.4 eV on Ni)", "starting_structure": "a calculated one from the Alexandria database"}, "values": {"band_gap_eV": null}, "ground_state": {"method": "r²SCAN+U", "program": "our DFT code", "energy_above_hull_meV_per_atom": 55, "band_gap_eV": 0.05, "magnetic_order": "antiferromagnetic"}, "notes_on_the_results": {"notes": ["G₀W₀ gives no result, since VASP's run in r²SCAN+U ended with no gap, and so would screen the crystal as a metal.", "The remaining notes are on the crystal's structure and ground state.", "The crystal has moments on Ag, which has no U, and in our tests on such compounds so narrow a gap in r²SCAN+U was typically a seventh of HSE06's."]}, "run_times": {"this_property": ["VASP, ground state for G₀W₀, unfinished (44 atoms, 2×2×2 k-mesh): 24 min on 32 vCPUs (AMD EPYC)."]}}